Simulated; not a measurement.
{"material": "ZrNi₂Si₂ on GaN(000-1)", "family": "contacts to nitride semiconductors", "design": {"semiconductor": "GaN", "face": "(000-1)", "contact": "ZrNi2Si2"}, "name": "ZrNi₂Si₂ on GaN(000-1)", "semiconductor": "GaN", "semiconductor_face": "(000-1)", "contact": "ZrNi2Si2", "contact_structure": "relaxed from COD 1530965", "contact_space_group": "I4/mmm", "spin": "none, so any magnetic order is left out", "terminating_element": null, "segregated_element": null, "method": "Periodic cells of alternating semiconductor and contact, each with two interfaces and its own orientation of the contact, which takes the strain. The learned potential PET-MAD chose each cell's endings and arrangement. Our DFT code then relaxed all but the semiconductor's middle in r²SCAN (PAW, 480 eV). A barrier joins r²SCAN's Fermi level to the bulk's HSE06 band edges through the electrostatic potential in that middle, with spin–orbit coupling in the valence edge. It is the named face's, and the interface energy is the mean of that face's and the opposite one's. The interface energy is against the bulk semiconductor and the strained contact, whose strain energy is the learned potential's, at the chemical potentials given, which are in the middle of any range that is left free, and against the pure element for any added atoms. That with no reservoir has each cell at the potentials that favour it least, of those that the two crystals allow. A relaxation has settled once its forces are under 0.12 eV/Å and the next step promises under 0.03 eV, or once they are under 0.35 eV/Å and two steps have gained under 0.03 eV.", "check_against_measurements": {"summary": "This method failed its comparison with measurements on such contacts. Against published electron barriers of 13 contacts on GaN and AlN, it was 1.16 eV off (root mean square), though studies of n-type and p-type layers differ by more than that among themselves. Within one study, the difference between two contacts was 1.00 eV off, which is worse than the 0.42 eV of predicting none. AlGaN₂, BN, most compounds and interface energies are unchecked. That comparison came before the search was made to favour stoichiometric faces, and a rerun of most of its cases was still worse than predicting none. The calculated gaps of GaN and AlN are 3.15 and 5.61 eV, against a measured 3.43 (Liu et al., MRS Proceedings) and 6.02 (Physical Review B 82, 075208, 2010). So these values are this method's, and aren't known to be a real contact's.", "properties": {}}, "notes": ["with one cell, the barrier is that of the arrangement found, and another search could give a different one", "on this polar face the barrier is rough, as the potential's slope in the semiconductor's middle is followed in a straight line to the face", "every interface is clean and at 0 K; the search lets the outer 3 to 4 Å of each crystal mix, which for a reactive metal can take up most or all of the contact, as that may be only 11 Å thick", "the search is short and can miss the lowest arrangement, and the barriers have no image lowering or band bending", "the k-mesh is shifted to leave out the zone's centre, so states at a band's very edge aren't sampled; a negative barrier means that the Fermi level lies in the band, and its size is rough", "VASP supplied the band edges' small steps from the k-mesh to the true extrema, and the spin–orbit shift", "in choosing the cells, any more or less N than a stoichiometric face has was priced at whichever end of the semiconductor's range of chemical potentials favours it least", "the search could add or remove outer atoms, so the element that meets the contact needn't be the one that usually ends this face"], "caution": "Some of these results are doubtful; see the notes after them.", "electron_barrier_eV": 0.35, "hole_barrier_eV": 2.8, "hse06_band_gap_eV": 3.15, "interface_energy_J_per_m2": 0.61, "interface_energy_with_no_reservoir_J_per_m2": 1.63, "values_are": "means over the cells", "cells_without_a_result": 0, "barrier_standard_error_eV": 0.27, "barrier_standard_error_is": "from the 0.27 eV by which such a contact's cells usually scatter", "chemical_potentials_against_the_elements_eV": {"Ga": -0.65, "N": -0.65, "Zr": -1.41, "Ni": -0.71, "Si": -0.71}, "cells": [{"contact_face": "(110)", "contact_strains_percent": [4.1, -0.8], "area_angstrom2": 26.4, "formula": "Ga24N27Ni10Si12Zr6", "electron_barrier_eV": 0.35, "hole_barrier_eV": 2.8, "interface_energy_J_per_m2": 0.61, "rough_electron_barrier_at_the_opposite_face_eV": 0.77, "k_mesh": [6, 6, 1], "largest_force_eV_per_angstrom": 0.119, "relaxation_settled": true, "thickest_mixed_layer_angstrom": 0.0, "contact_atoms": 28, "contact_atoms_over_3.6_angstrom_from_the_semiconductors": 18, "structure_from_the_learned_potential": {"lattice_angstrom": [[4.783, 2.761, 0.0], [-4.783, 2.761, 0.0], [-0.763, -0.435, 36.958]], "species": ["Zr", "Si", "Si", "Ni", "Ni", "Zr", "Si", "Si", "N", "N", "N", "N", "Ga", "Ga", "Ga", "N", "N", "Ga", "Ga", "Ga", "N", "N", "N", "Ga", "Ga", "Ga", "N", "N", "N", "Ga", "Ga", "Ga", "N", "N", "N", "Ga", "Ga", "Ga", "N", "N", "N", "Ga", "Ga", "Ga", "N", "N", "N", "Ga", "Ga", "Ga", "N", "N", "N", "Ga", "Ga", "Ga", "N", "N", "N", "Si", "Si", "Zr", "Ni", "Ni", "Zr", "Si", "Si", "Ni", "Ni", "Zr", "Si", "Si", "Ni", "Ni", "Zr", "Si", "Si", "Ni", "Ni"], "cartesian_positions_angstrom": [[0.763, 4.122, -13.774], [-1.044, 1.733, -13.812], [-2.209, 3.752, -13.812], [3.097, 2.747, -12.521], [0.744, 1.311, -12.526], [-1.604, 2.752, -11.295], [-0.035, 5.538, -10.732], [1.588, 2.709, -10.73], [1.395, 1.011, -10.025], [3.17, 3.462, -10.037], [0.209, 3.798, -10.143], [-1.582, 2.764, -7.514], [0.019, 3.69, -8.108], [1.581, 0.922, -8.062], [3.186, 3.666, -8.067], [1.587, 2.762, -7.456], [-0.003, -0.012, -7.455], [-1.588, 2.762, -5.513], [-0.0, -0.005, -5.491], [1.591, 2.762, -5.491], [-3.184, 3.677, -4.887], [3.188, 3.685, -4.886], [-0.003, 3.678, -4.878], [-3.188, 3.682, -2.917], [3.188, 3.682, -2.917], [0.0, 3.682, -2.917], [-1.594, 2.761, -2.277], [0.0, 0.0, -2.277], [1.594, 2.761, -2.277], [-1.594, 2.761, -0.32], [0.0, 0.0, -0.32], [1.594, 2.761, -0.32], [-3.188, 3.682, 0.32], [3.188, 3.682, 0.32], [0.0, 3.682, 0.32], [-3.188, 3.682, 2.277], [3.188, 3.682, 2.277], [0.0, 3.682, 2.277], [-1.594, 2.761, 2.917], [0.0, 0.0, 2.917], [1.594, 2.761, 2.917], [-1.592, 2.765, 4.86], [0.001, 0.003, 4.856], [1.595, 2.765, 4.856], [-3.19, 3.685, 5.514], [3.188, 3.682, 5.514], [0.003, 3.686, 5.518], [1.59, 0.927, 7.445], [3.188, 3.681, 7.445], [0.006, 3.689, 7.453], [-1.596, 2.764, 8.09], [1.598, 2.76, 8.125], [-0.003, 0.01, 8.125], [-1.571, 2.779, 10.004], [1.587, 2.765, 10.057], [-0.004, 5.522, 10.056], [-0.002, 3.685, 10.705], [-3.175, 3.667, 10.724], [-1.604, 0.947, 10.725], [-3.032, 3.421, 12.518], [-1.75, 1.199, 12.519], [-0.008, 3.684, 12.875], [2.392, 2.309, 13.916], [0.001, 0.926, 13.918], [-2.391, 2.307, 15.277], [0.591, 2.668, 15.337], [-0.591, 4.712, 15.337], [0.002, 0.927, 16.606], [2.391, 2.308, 16.608], [-0.0, 3.687, 17.936], [-1.809, 1.302, 17.911], [-2.972, 3.314, 17.91], [2.392, 2.306, 19.22], [0.001, 0.925, 19.222], [-2.392, 2.305, 20.531], [0.58, 2.684, 20.537], [-0.58, 4.692, 20.537], [0.002, 0.925, 21.821], [2.393, 2.306, 21.822]]}, "structure_relaxed_in_r2scan": {"lattice_angstrom": [[4.783, 2.761, 0.0], [-4.783, 2.761, 0.0], [-0.767, -0.446, 37.015]], "species": ["Zr", "Si", "Si", "Ni", "Ni", "Zr", "Si", "Si", "N", "N", "N", "N", "Ga", "Ga", "Ga", "N", "N", "Ga", "Ga", "Ga", "N", "N", "N", "Ga", "Ga", "Ga", "N", "N", "N", "Ga", "Ga", "Ga", "N", "N", "N", "Ga", "Ga", "Ga", "N", "N", "N", "Ga", "Ga", "Ga", "N", "N", "N", "Ga", "Ga", "Ga", "N", "N", "N", "Ga", "Ga", "Ga", "N", "N", "N", "Si", "Si", "Zr", "Ni", "Ni", "Zr", "Si", "Si", "Ni", "Ni", "Zr", "Si", "Si", "Ni", "Ni", "Zr", "Si", "Si", "Ni", "Ni"], "cartesian_positions_angstrom": [[0.796, 4.143, -13.774], [-1.044, 1.722, -13.838], [-2.216, 3.758, -13.838], [3.122, 2.714, -12.525], [0.724, 1.343, -12.527], [-1.629, 2.736, -11.348], [-0.038, 5.535, -10.75], [1.585, 2.717, -10.75], [1.382, 1.022, -10.012], [3.17, 3.446, -10.016], [0.226, 3.812, -10.111], [-1.582, 2.768, -7.499], [0.022, 3.694, -8.135], [1.58, 0.926, -8.082], [3.186, 3.666, -8.084], [1.587, 2.765, -7.437], [-0.001, -0.009, -7.437], [-1.589, 2.764, -5.527], [-0.0, -0.005, -5.5], [1.591, 2.764, -5.5], [-3.183, 3.679, -4.868], [3.189, 3.688, -4.867], [-0.004, 3.679, -4.86], [-3.188, 3.682, -2.917], [3.188, 3.682, -2.917], [0.0, 3.682, -2.917], [-1.594, 2.761, -2.277], [0.0, 0.0, -2.277], [1.594, 2.761, -2.277], [-1.594, 2.761, -0.32], [0.0, 0.0, -0.32], [1.594, 2.761, -0.32], [-3.188, 3.682, 0.32], [3.188, 3.682, 0.32], [0.0, 3.682, 0.32], [-3.188, 3.682, 2.277], [3.188, 3.682, 2.277], [0.0, 3.682, 2.277], [-1.594, 2.761, 2.917], [0.0, 0.0, 2.917], [1.594, 2.761, 2.917], [-1.593, 2.763, 4.873], [0.0, 0.001, 4.868], [1.594, 2.763, 4.868], [-3.19, 3.684, 5.504], [3.188, 3.681, 5.504], [0.003, 3.685, 5.508], [1.589, 0.926, 7.457], [3.188, 3.678, 7.457], [0.008, 3.689, 7.464], [-1.594, 2.764, 8.067], [1.598, 2.76, 8.108], [-0.002, 0.008, 8.108], [-1.572, 2.778, 10.006], [1.592, 2.766, 10.073], [-0.0, 5.524, 10.074], [-0.001, 3.684, 10.679], [-3.171, 3.672, 10.691], [-1.598, 0.946, 10.691], [-3.011, 3.382, 12.513], [-1.773, 1.23, 12.513], [-0.009, 3.68, 12.88], [2.386, 2.307, 13.888], [-0.003, 0.921, 13.88], [-2.395, 2.301, 15.384], [0.583, 2.655, 15.336], [-0.594, 4.712, 15.336], [-0.003, 0.922, 16.622], [2.386, 2.302, 16.612], [-0.005, 3.683, 17.963], [-1.811, 1.285, 17.942], [-2.975, 3.319, 17.942], [2.39, 2.304, 19.26], [-0.001, 0.918, 19.255], [-2.391, 2.299, 20.554], [0.582, 2.674, 20.573], [-0.585, 4.691, 20.576], [-0.002, 0.924, 21.87], [2.388, 2.295, 21.867]]}}], "notes_on_the_results": {"notes": ["in cell 1 the two interfaces together hold much more N than the semiconductor's formula gives, as the search could add and remove atoms; a real contact with less N to draw on could have another barrier", "the search could add or remove atoms at the chemical potentials given, as if from a reservoir, and the interface energy includes what that gained; had the two crystals been their only source, with pure elements left over, the same cells would give 1.63 J/m², or less if those elements reacted in turn"]}, "run_times": ["structure search with the learned potential PET-MAD, 2 runs (79 to 132 atoms): 390 to 1,015 s each on 16 vCPUs (AMD EPYC).", "r²SCAN relaxation in our DFT code (79 atoms): 190 s on 16 vCPUs (AMD EPYC).", "r²SCAN single point in our DFT code (79 atoms): 471 s on 16 vCPUs (AMD EPYC)."]}